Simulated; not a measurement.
{"formula": "BaPt2Ga2", "space_group": "P2_1/c", "property": "orbital make-up of the electronic states", "method": {"name": "r²SCAN, with Löwdin's projections of the states", "program": "our DFT code", "known_error": "In our tests on 61 crystals, our DFT code and VASP agreed within 0.05 eV on a centre and 1 point on a share nine times in ten, but another choice of orbitals often changes a share by 10 to 60% of itself, and typically moves a centre by 0.1 eV, or by 0.3 for an early metal's d and 0.7 for a metal's p."}, "notes": ["Our DFT code projects the states on free atoms' orbitals, made orthogonal by Löwdin's method, and our own script averages over energy, so counts and shares are approximate.", "A shell's centre is the mean energy of the middle 80% of its filled states, over all its element's atoms, and its marks are the means around their 10% and 90% points. Its count includes its share of the bonds, so a formally empty shell has one too.", "Energies are from the Fermi level, and states are counted down to −12 eV, or −17 for Ba 5p, Ga 4s and Ga 4p. A shell may have gaps between its marks, so its centre is a mean and needn't be a level. Weight in a distant band can pull a mark far out, and the centre too.", "Densities of states are of both spins, and are converged to about 5%, except beside narrow peaks and in dips. Those at the Fermi level are averaged over about 0.1 eV, so beside a steep edge they take in its tail.", "The rest of the states lies in shells that aren't named, such as most elements' outer s, or in no orbital, as between the atoms. Most metals' empty p shells aren't projected on, so their neighbours' counts and shares take in part of that weight.", "The empty d shell of Ba is projected on for the shares, and not for the counts.", "The d shell of Ba is wide enough to take in part of the neighbours' states, so its weight at the Fermi level can be too high.", "These states are calculated without spin–orbit coupling, which would split Ba 5p and Pt 5d."], "caution": "The crystal's structure or ground state is in some doubt; see the notes after the results.", "values": {"filled_shells": {"Ba 5p": {"electrons_per_atom": 6.0, "centre_eV": -13.82, "lower_mark_eV": -14.0, "upper_mark_eV": -13.3}, "Pt 5d": {"electrons_per_atom": 9.1, "centre_eV": -3.52, "lower_mark_eV": -5.3, "upper_mark_eV": -2.3}, "Ga 4s": {"electrons_per_atom": 1.3, "centre_eV": -6.69, "lower_mark_eV": -8.8, "upper_mark_eV": -1.7}, "Ga 4p": {"electrons_per_atom": 2.3, "centre_eV": -3.15, "lower_mark_eV": -7.0, "upper_mark_eV": -0.5}}, "states_at_the_fermi_level_per_eV_per_atom": 0.38, "mean_states_per_eV_per_atom_in_ranges_from_the_fermi_level": {"−1.5 to 0 eV": 0.38, "−0.3 to 0 eV": 0.39, "0 to 0.3 eV": 0.31, "0 to 1.5 eV": 0.45}, "shares_at_the_fermi_level_percent": {"Ga 4p": 42, "Ba 5d": 22, "Pt 5d": 20, "Ga 4s": 6, "the rest": 11}, "states_at_the_fermi_level_per_eV_per_atom_of_its_element": {"Ba 5d": 0.41, "Pt 5d": 0.19, "Ga 4s": 0.053, "Ga 4p": 0.4}}, "structure": {"cell": {"a": 8.483, "b": 6.612, "c": 8.208, "beta": 95.76}, "sites": [["Ba", "4e", 0.2333, 0.1097, 0.0007], ["Pt", "4e", 0.145, 0.6711, 0.1747], ["Pt", "4e", 0.3727, 0.5981, 0.8936], ["Ga", "4e", 0.074, 0.5755, 0.8741], ["Ga", "4e", 0.4414, 0.6536, 0.1914]], "relaxed_in": "r²SCAN", "starting_structure": "a calculated one from the Materials Project"}, "ground_state": {"method": "r²SCAN", "program": "our DFT code", "energy_above_hull_meV_per_atom": 0, "magnetic_order": "none"}, "notes_on_the_results": {"notes": ["Within 1.5 eV of the Fermi level the density of states, per eV and atom and averaged over about 0.1 eV, is highest (0.62) at +1.05 eV. Within 1.5 eV of the Fermi level it is lowest (0.28) at −0.45 eV.", "The remaining notes are on the crystal's structure and ground state.", "Learned potentials relaxed some other structures of this formula and put them higher, and DFT didn't calculate them, so one may still be lower."]}, "run_times": {"this_property": ["Our DFT code, r²SCAN single point with density of states, 2 runs (20 atoms, 150 k-points, 640-point k-mesh for the density of states): 90 to 92 s each on 16 vCPUs (AMD EPYC).", "Of these, the runs added for the analysis of the shells (methods run: r²SCAN) used 24 vCPU-minutes.", "Of these, the runs added for the analysis of the Fermi level (methods run: r²SCAN) used 25 vCPU-minutes.", "A calculation may also rest on runs that weren't added for it."]}}